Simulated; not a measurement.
{"formula": "Cs5Am2S4ICl8", "space_group": "Immm", "property": "Bader charges", "method": {"name": "r²SCAN+rVV10, with Bader's analysis of the density", "program": "our DFT code", "known_error": "In our tests on over 100 crystals, our DFT code's and VASP's mean charges of an element differed by 0.01 e in the median, and by about 0.3 e at most, in perchlorates, where our DFT code's match a calculation with all the electrons."}, "notes": ["A Bader charge is not an oxidation state: in a salt it's usually smaller, and in an alloy it also counts how the atoms share the space.", "Our own script averages the atoms' charges, and gives any maximum of the density on a bond between two like atoms of a non-metal or metalloid to those atoms.", "The values leave out spin–orbit coupling.", "The remaining notes are on the crystal's structure and ground state.", "Nearly all the compounds of Am from which the hull is built are copies of like elements' compounds, so a missing competing phase is likelier than usual.", "A partly filled 5f shell has several states in r²SCAN, and a calculation can end in one that is up to 0.1 eV per atom above the lowest, with another gap and another ranking of the magnetic orders. In our tests against measurement, r²SCAN bound trivalent americium too weakly, by about 0.8 eV for each Am atom, and tetravalent by 0.4. So it can make americium divalent where it really isn't.", "The ground state's moments on americium are the spins alone, without the orbital moments that spin–orbit coupling brings. In trivalent americium, the usual kind, the orbital moment cancels the spin, so americium may really have no moment.", "r²SCAN puts the filled 5f levels of americium too high and the empty ones too low, so the real gap may be much wider than r²SCAN's, as it was by 1.5 to 2 eV in our tests of three dioxides.", "r²SCAN+rVV10 can choose the wrong magnetic order, or give one to a crystal that really has none."], "caution": "The crystal's structure or ground state is in some doubt; see the notes after the results.", "values": {"mean_charges_e": {"Cs": 0.86, "Am": 1.93, "S": -0.37, "I": -0.79, "Cl": -0.73}, "mean_basin_volumes_Å3": {"Cs": 37.9, "Am": 18.2, "S": 28.0, "I": 60.7, "Cl": 33.1}}, "structure": {"cell": {"a": 7.361, "b": 10.492, "c": 17.371}, "sites": [["Cs", "2a", 0, 0, 0], ["Cs", "8l", 0, 0.2651, 0.3326], ["Am", "4j", 0.5, 0, 0.3862], ["S", "8n", 0.2499, 0.4044, 0], ["I", "2b", 0, 0.5, 0.5], ["Cl", "8l", 0, 0.2432, 0.1335], ["Cl", "8m", 0.2485, 0, 0.2746]], "relaxed_in": "r²SCAN+rVV10", "starting_structure": "a guess, made by putting other elements into another crystal's structure, with its cell estimated from like compounds, by learned potentials and a fit to DFT's volumes"}, "ground_state": {"method": "r²SCAN+rVV10", "program": "our DFT code", "energy_above_hull_meV_per_atom": 36, "magnetic_order": "antiferromagnetic"}, "notes_on_the_results": {"notes": ["The remaining notes are on the crystal's structure and ground state.", "The ground state's band edges weren't searched for again with spin–orbit coupling, so its gap with that may be too wide."]}, "run_times": {"this_property": ["Our DFT code, r²SCAN+rVV10 single point with Bader charges (40 atoms, 48 k-points, spin-polarised): 1.8 min on 16 vCPUs (AMD EPYC)."]}}